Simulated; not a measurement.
{"formula": "K2CdPdF6", "space_group": "Fm-3m", "property": "refractive index and optical absorption", "method": {"name": "r²SCAN by independent particles, moved to HSE06's gap, without excitons, local fields, phonons or spin–orbit coupling", "program": "dft", "known_error": "We have no test on magnets, and in our tests on 54 other crystals with direct gaps over 1.2 eV, it missed the refractive index measured below the gap by 3% on average."}, "notes": ["In a magnet one shift for all transitions is crude, and those within an ion's own shell, which colour many such crystals, are missing. Its magnetic order, with its orbitals, has less symmetry than the given structure, and so adds to any difference between polarisations. Domains, or warmth, would average that part out.", "The onsets share the error of HSE06's gap. In our one test on a magnet of a 4d or 5d metal HSE06's gap was about 2 eV wider than the measured one, and in 44 magnetic insulators of 3d metals it missed by 0.7 eV on average.", "The remaining notes are on the crystal's structure and ground state.", "r²SCAN can choose the wrong magnetic order, or give one to a crystal that really has none."], "caution": "Some of these results are doubtful; see the notes after them.", "structure": {"cell": {"a": 8.674}, "sites": [["K", "8c", 0.25, 0.25, 0.25], ["Cd", "4a", 0, 0, 0], ["Pd", "4b", 0.5, 0.5, 0.5], ["F", "24e", 0.252, 0, 0]], "relaxed_in": "r²SCAN", "starting_structure": "a calculated one from the Alexandria database"}, "values": {"refractive_index_at_long_wavelengths": 1.55, "electronic_permittivity": 2.42, "refractive_index_at_589_nm": 1.58, "abbe_number": 25, "onset_of_direct_absorption_at_1_per_μm_eV": 3.67, "onset_above_band_gap_eV": 0.42, "onset_of_direct_absorption_at_10_per_μm_eV": 4.05, "direct_absorption_at_589_nm_per_μm": 0, "efficiency_of_an_ideal_solar_cell_0.5_μm_thick_by_direct_absorption_percent": 0.6}, "ground_state": {"method": "r²SCAN", "program": "dft", "energy_above_hull_meV_per_atom": 40, "magnetic_order": "antiferromagnetic"}, "notes_on_the_results": {"notes": ["Every transition is moved up by 1.68 eV, which makes the least direct gap 3.47 eV, as in HSE06. The band gap in HSE06 is 3.25 eV, and without phonons nothing is absorbed between the two.", "The transition across r²SCAN's least direct gap is forbidden or nearly so: its Kane energy 2|p|²/m is under 0.01 eV. The first transition at that point whose mean Kane energy is 1 eV or more lies 3.03 eV higher.", "The polarisations' onsets lie close together: their spread, from where one reaches 1 per μm to where all do, is 0.05 eV.", "Up to 10 eV, the mean ε₂, smoothed by 0.1 eV, has peaks of 1.6 at 4.2 eV, 2.9 at 6.4 eV and 1.4 at 8.5 eV.", "The order of its spins splits polarisations that the given structure makes alike, so the spread of the onsets is unsure, and the birefringence may owe something to that order.", "The remaining notes are on the crystal's structure and ground state.", "Without a U, the gap in r²SCAN of a compound with moments on an open d shell can be several times too narrow."]}, "run_times": {"this_property": ["HSE06 single point with band energies (20 atoms, 32 k-points, bands at 1 k-point, spin-polarised): 29 s on 16 vCPUs (Intel Xeon).", "r²SCAN single point with independent-particle optics (20 atoms, 108 k-points, 175 bands, k·p interpolation between the k-points, spin-polarised): 32 s on 16 vCPUs (Intel Xeon).", "r²SCAN single point with independent-particle optics (20 atoms, 108 k-points, 1 k-point for the optics, 40 empty bands, spin-polarised): 19 s on 16 vCPUs (Intel Xeon).", "Together these used 21 vCPU-minutes."]}}